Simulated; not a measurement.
{"stack_from_the_bottom_up": "TiC(001) | Cu(111)", "subject": "The electrical resistance and the adhesion of a clean, sharp join of two conductors, as at the floor of a via in a chip's wiring.", "series": ["Sharp joins with TiC(001) (what changes is the other conductor, and with it the match of the lattices)", "Sharp joins with Cu(111) (what changes is the other conductor, and with it the match of the lattices)"], "method": {"structure": "Plane-wave PAW r²SCAN in our DFT code, at 0 K, with a smooth cutoff centred on 450 eV and no spin–orbit coupling. The slab has 53 atoms and 28 Å², with vacuum beyond it and a dipole correction. Its crystals share one plane lattice, at which each bulk was relaxed along the normal. Each lead's outer planes keep that bulk's spacing, and the upper ones move as one block. The rest was relaxed with 28 k-points in the plane and 0.2 eV of Gaussian smearing, without spin.", "search": "The learned potentials PET-MAD-XS and PET-MAD proposed forms, in 360 relaxations and short anneals. Those varied each crystal's translation and twin, and the number of each lead's atoms at its face (by whole formula units), which come from or go to its bulk. 2 of 2 independent searches ended within 0.01 J/m² of PET-MAD's lowest. r²SCAN relaxed 7 forms, and the lowest that kept both leads' crystals whole is given, whose start PET-MAD had put 0.04 J/m² over its own. The faces, their terminations and orientation, and the repeat were chosen, and not searched. The interfaces were kept sharp, so mixing and reaction weren't tried.", "resistance": "Landauer transmission at zero bias between two semi-infinite perfect crystals, from plane-wave PAW DFT in our DFT code, in r²SCAN, PBEsol and LAK (the meta-GGA of Lebeda, Aschebrock and Kümmel), all on one structure. The junction's potential comes from a slab of 108 atoms, with about 15 Å or more of each crystal, k-points that span 57 Å or more, Fermi–Dirac occupations at 300 K and no search for lower electronic states. Each crystal's potential comes from a bulk run of its own. The plane waves fade out smoothly around 450 eV in r²SCAN, 390 eV in PBEsol and 570 eV in LAK. The conductance per area, G, is averaged over the electrons' energies at 300 K, with the atoms at rest, and is summed over 178 inequivalent k-points in r²SCAN, on a fixed mesh of 22×16. With G₁ and G₂ the perfect crystals' ballistic conductances, the specific resistance is 1/G − (1/G₁ + 1/G₂)/2, a formula that takes the arriving electrons' directions to be randomised. 1 fΩ m² is 10⁻¹⁵ Ω m².", "adhesion": "The work of adhesion parts two materials. A bare lead is left with a perfect, pure face, for which any atoms come from or go to its bulk. Each half keeps the stack's plane lattice, and was shaken and relaxed by r²SCAN, with no search for reconstructions. The energies are single points with 60 k-points and 0.15 eV of smearing, extrapolated to none, each with a search for lower electronic states, which tries other magnetic orders in r²SCAN only. PBEsol and RPBE use r²SCAN's structures, scaled evenly to their own mean volume of the two leads."}, "checks_and_errors": {"resistance": "This method missed its lab check. On sharp joins of 27 pairs of elemental metals, the main method differed from the resistances measured in cold, mostly sputtered multilayers by a factor of 1.8 on average, with 16 too high, and several off by over threefold. A magnet counted by a quarter of the sum of its two spins' resistances. Without the 4 pairs that mix most in those samples the mean factor was 1.6. Where two pairs' measurements differ by over 75%, it ordered them rightly 83% of the time. Through a layer of h-BN it was many orders of magnitude under the one measurement, whose transferred sheet may not have been in clean contact. We found no usable measurement for a conducting liner, a residue or a compound's join. As a second code, SIESTA with TBtrans repeated 88 of our smaller junctions in PBEsol, on the same structures and by the same formula. Of those, 53 had a liner or residue, and 81 were drawn at random. It gave no result on 2 more. It hadn't finished 2 more. Our DFT code's whole resistance differed from SIESTA's by a median 1.9%, and by at most 17%.", "adhesion": "Works of adhesion missed our lab check, on 12 similar pairs, nearly all with Cu. Clean cells at 0 K differed from the measurements, most of which were made hot, by 99% of their size on average (10 too high).", "our_tests_of_these_stacks": "In 12 stacks, longer leads with refined k-points moved the resistance by under 4%, but by 9% through graphene. In eight, denser k-points moved the work by under 1%. Relaxing 4 Å more of each lead moved the work by up to 3%, and the resistance by up to 4% in six joins and by 5, 9 and 21% through three crystalline films. In 12 joins drawn at random, a search of twice the effort from another seed found a form over 0.01 J/m² lower once, by 0.02 J/m². Another orientation can change both values far more. ", "limits": "A real join is often rough, mixed or contaminated. A small repeat has no widely spaced misfit dislocations, and fixes the crystals' orientation and strain."}, "layers_in_r²SCAN": {"lower TiC": {"crystal": "rock salt", "surface_cells": 3, "principal_strains_in_the_plane_percent": [0.6, -1.3], "strain_along_the_normal_percent": 0.2}, "upper Cu": {"crystal": "fcc", "surface_cells": 5, "principal_strains_in_the_plane_percent": [1.3, -0.6], "strain_along_the_normal_percent": -0.3, "least_angle_between_its_closest_rows_of_metal_atoms_and_those_of_the_crystal_below_deg": 14}, "atoms_added_to_the_lower_and_the_upper_lead's_perfect_face": [0, -2]}, "resistance": {"by_method": {"r²SCAN": {"specific_resistance_fOhm_m2": 40.1, "conductance_per_fOhm_m2": 0.0237, "perfect_crystal's_ballistic_conductance_per_fOhm_m2": {"lower TiC": 0.303, "upper Cu": 1.11}, "percent_of_channels_reflected": {"lower TiC": 92.2, "upper Cu": 97.9}, "percent_that_must_reflect_for_want_of_a_channel_at_the_same_wavevector_of_this_cell": {"lower TiC": 29.0, "upper Cu": 81.0}, "change_in_the_resistance_on_every_other_k_point_percent": 1.2}, "PBEsol": {"specific_resistance_fOhm_m2": 35.8, "conductance_per_fOhm_m2": 0.02637, "perfect_crystal's_ballistic_conductance_per_fOhm_m2": {"lower TiC": 0.306, "upper Cu": 1.11}, "percent_of_channels_reflected": {"lower TiC": 91.4, "upper Cu": 97.6}, "percent_that_must_reflect_for_want_of_a_channel_at_the_same_wavevector_of_this_cell": {"lower TiC": 32.0, "upper Cu": 81.0}, "change_in_the_resistance_on_every_other_k_point_percent": -0.1}, "LAK": {"specific_resistance_fOhm_m2": 41.3, "conductance_per_fOhm_m2": 0.02303, "perfect_crystal's_ballistic_conductance_per_fOhm_m2": {"lower TiC": 0.307, "upper Cu": 1.11}, "percent_of_channels_reflected": {"lower TiC": 92.5, "upper Cu": 97.9}, "percent_that_must_reflect_for_want_of_a_channel_at_the_same_wavevector_of_this_cell": {"lower TiC": 28.0, "upper Cu": 80.0}, "change_in_the_resistance_on_every_other_k_point_percent": -3.1}}, "range_across_methods_as_percent_of_their_mean": 14.1, "what_it_adds_to_a_via_of_10_by_10_nm_in_r²SCAN_ohm": 401, "specific_resistance_if_the_join_scattered_every_electron_at_random_from_r²SCAN's_leads_fOhm_m2": 2.1}, "adhesion": {"lower TiC | upper Cu": {"work_of_adhesion_J_m2": {"r²SCAN": 1.99, "PBEsol": 2.18, "RPBE": 1.49}, "work_functions_of_the_parted_faces_in_r²SCAN_eV": {"lower half": 4.58, "upper half": 4.83}}}, "other_low_forms": [{"r²SCAN_energy_over_the_given_form_J_m2": 0.024, "atoms_added_to_the_lower_and_the_upper_lead's_perfect_face": [0, 0], "r²SCAN_specific_resistance_fOhm_m2": 18.5}], "bonds_and_charges_in_r²SCAN": {"lower TiC | upper Cu": {"spacing_of_the_two_first_layers_A": 1.96, "their_ranges_of_heights_A": [0.11, 0.01], "pairs_of_the_two_materials": {"C-Cu": {"shortest_A": 1.94, "within_2.5_A": {"per_nm2": 10.8, "mean_A": 1.94}}, "Ti-Cu": {"shortest_A": 2.74, "within_3.32_A": {"per_nm2": 43.0, "mean_A": 2.96}}}, "atoms_at_the_interface": {"lower TiC": {"C": {"atoms": 3, "mean_bader_charge_e": -1.72}, "Ti": {"atoms": 3, "mean_bader_charge_e": 1.74}}, "upper Cu": {"Cu": {"atoms": 3, "mean_bader_charge_e": 0.07}}}}, "the leads' deeper relaxed planes": {"lower TiC": {"C": {"atoms": 6, "mean_bader_charge_e": -1.81}, "Ti": {"atoms": 6, "mean_bader_charge_e": 1.79}}, "upper Cu": {"Cu": {"atoms": 10, "mean_bader_charge_e": -0.01}}}, "net_bader_charge_e_per_nm2": {"lower TiC": -0.3, "upper Cu": 0.3}}, "structure": {"about": "The relaxed slab. Its first 12 atoms and its next 10 are perfect crystal, which the lower and the upper lead continue.", "cell_A": [[4.3534, 0.0, 0.0], [-2.1767, 6.4061, 0.0], [0.0, 0.0, 33.0]], "atoms_A": [["C", 2.177, 0.0, 8.668], ["C", 0.0, 2.135, 8.668], ["C", 2.177, 4.271, 8.668], ["Ti", 0.0, 0.0, 8.668], ["Ti", 2.177, 2.135, 8.668], ["Ti", 0.0, 4.271, 8.668], ["C", 0.0, 0.0, 6.5], ["C", 2.177, 2.135, 6.5], ["C", 0.0, 4.271, 6.5], ["Ti", 2.177, 0.0, 6.5], ["Ti", 0.0, 2.135, 6.5], ["Ti", 2.177, 4.271, 6.5], ["Cu", -0.247, 4.718, 23.161], ["Cu", 1.93, 5.999, 23.161], ["Cu", 1.93, 0.874, 23.161], ["Cu", -0.247, 2.155, 23.161], ["Cu", 1.93, 3.437, 23.161], ["Cu", 1.229, 4.718, 25.22], ["Cu", -0.947, 5.999, 25.22], ["Cu", 3.406, 0.874, 25.22], ["Cu", 1.229, 2.155, 25.22], ["Cu", -0.947, 3.437, 25.22], ["C", 0.002, 0.001, 15.165], ["C", 2.175, 2.134, 15.186], ["C", 0.002, 4.268, 15.164], ["Ti", 2.17, 0.004, 15.078], ["Ti", 0.016, 2.134, 15.082], ["Ti", 2.171, 4.265, 15.078], ["C", 2.176, 0.001, 13.012], ["C", 0.003, 2.135, 13.015], ["C", 2.176, 4.269, 13.012], ["Ti", -0.002, 0.0, 12.971], ["Ti", 2.181, 2.135, 12.969], ["Ti", -0.002, 4.27, 12.972], ["C", 0.0, 0.0, 10.828], ["C", 2.177, 2.135, 10.83], ["C", 0.0, 4.27, 10.828], ["Ti", 2.176, -0.001, 10.825], ["Ti", 0.001, 2.135, 10.825], ["Ti", 2.176, 4.271, 10.825], ["Cu", -0.175, 4.425, 17.084], ["Cu", 1.987, 6.247, 17.085], ["Cu", 2.515, 2.142, 17.098], ["Cu", 1.217, 4.73, 19.028], ["Cu", -0.957, 5.971, 19.023], ["Cu", 3.306, 0.888, 19.082], ["Cu", 1.084, 2.15, 19.03], ["Cu", -1.05, 3.407, 19.082], ["Cu", 2.643, 4.722, 21.119], ["Cu", 0.465, 5.989, 21.12], ["Cu", 0.46, 0.86, 21.104], ["Cu", 2.616, 2.152, 21.121], ["Cu", 0.459, 3.444, 21.105]]}, "run_times": ["r²SCAN relaxation of a bulk crystal, in our DFT code (2 atoms): 9 s on 16 vCPUs (Intel Xeon Platinum 8488C).", "r²SCAN relaxation of a bulk crystal, in our DFT code (1 atoms): 5 s on 8 vCPUs (AMD EPYC).", "r²SCAN relaxation of the bulk crystals on their common plane lattice, in our DFT code (1 atoms): 22 s on 16 vCPUs (AMD EPYC).", "search for the stack's forms with the learned potentials PET-MAD-XS and PET-MAD, 2 runs (55 atoms): 206 to 294 s each on 16 vCPUs (AMD EPYC).", "r²SCAN relaxation of the stack, in our DFT code, 7 runs (53 to 56 atoms): 106 to 510 s each on 16 vCPUs (AMD EPYC, Intel Xeon).", "r²SCAN single point of a strained bulk crystal, in our DFT code (1 atoms): 40 s on 16 vCPUs (AMD EPYC).", "r²SCAN single point, in our DFT code, 4 runs (25 to 55 atoms): 212 to 1,596 s each on 16 vCPUs (AMD EPYC, Intel Xeon).", "r²SCAN relaxation of one of the parted halves, in our DFT code, 2 runs (25 to 30 atoms): 26 to 87 s each on 16 vCPUs (AMD EPYC, Intel Xeon).", "PBEsol relaxation of a bulk crystal, in our DFT code (2 atoms): 12 s on 16 vCPUs (Intel Xeon).", "PBEsol relaxation of a bulk crystal, in our DFT code (1 atoms): 5 s on 8 vCPUs (AMD EPYC).", "PBEsol single point, in our DFT code, 3 runs (25 to 53 atoms): 103 to 432 s each on 16 vCPUs (AMD EPYC, Intel Xeon).", "RPBE relaxation of a bulk crystal, in our DFT code (2 atoms): 5 s on 16 vCPUs (AMD EPYC).", "RPBE relaxation of a bulk crystal, in our DFT code (1 atoms): 5 s on 8 vCPUs (AMD EPYC).", "RPBE single point, in our DFT code, 3 runs (25 to 53 atoms): 89 to 377 s each on 16 vCPUs (AMD EPYC).", "PBEsol single point of a strained bulk crystal, in our DFT code (1 atoms): 24 s on 16 vCPUs (AMD EPYC).", "RPBE single point of a strained bulk crystal, in our DFT code (1 atoms): 24 s on 16 vCPUs (Intel Xeon).", "r²SCAN transmission in our DFT code, 2 runs (108 to 110 atoms): 720 to 1,067 s each on 32 vCPUs (AMD EPYC, Intel Xeon).", "PBEsol transmission in our DFT code (108 atoms): 655 s on 32 vCPUs (AMD EPYC 9755).", "LAK transmission in our DFT code (108 atoms): 1,420 s on 32 vCPUs (Intel Xeon)."]}